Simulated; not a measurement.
{"formula": "GeSb2Te4", "space_group": "R3m", "property": "Pockels effect", "method": {"name": "r²SCAN perturbation theory for χ⁽²⁾, the Raman tensors and the Born charges, and r²SCAN+rVV10 finite displacements for the vibrations at Γ, in a clamped cell at 0 K and at low optical frequency", "program": "The DFT code, with our own scripts for combining those by Veithen, Gonze and Ghosez's formula", "known_error": "The error of these figures isn't known, since our tests against measurement counted no such run."}, "notes": ["The remaining notes are on the crystal's structure and ground state.", "Without spin–orbit coupling, a narrow gap in r²SCAN+rVV10 of a compound of Sb, Te, Hg or Tl can be too wide as well as too narrow.", "With spin–orbit coupling a gap in r²SCAN+rVV10 is usually too narrow, so it needn't be nearer the real one than the gap without."], "caution": "Some of these results are doubtful; see the notes after them.", "values": {"largest_r_pm_per_V": null, "largest_n3r_pm_per_V": null, "largest_n3r_over_the_permittivity_along_the_field_pm_per_V": null}, "structure": {"cell": {"a": 4.243, "c": 41.948}, "sites": [["Ge", "3a", 0, 0, 0], ["Sb", "3a", 0, 0, 0.1452], ["Sb", "3a", 0, 0, 0.5739], ["Te", "3a", 0, 0, 0.2821], ["Te", "3a", 0, 0, 0.4379], ["Te", "3a", 0, 0, 0.7], ["Te", "3a", 0, 0, 0.8603]], "relaxed_in": "r²SCAN+rVV10", "starting_structure": "a calculated one from the Materials Project"}, "ground_state": {"method": "r²SCAN+rVV10", "program": "dft", "energy_above_hull_meV_per_atom": 15, "magnetic_order": "none"}, "notes_on_the_results": {"notes": ["This run failed a check, so its figures are only in these notes, as calculated, and aren't given as values. In r²SCAN+rVV10 the gap is only 0.25 eV, under our limit of 0.3 eV, below which a response of third order may be far off. In r²SCAN+rVV10 the least direct gap is only 0.26 eV, under our limit of 0.7 eV, below which a response of third order depends strongly on the gap, and may not be converged. In r²SCAN+rVV10 the least direct gap is only 0.26 eV, under our limit of 0.3 eV, below which the response to a field may not be converged.", "The electrons' response keeps r²SCAN's own gap, which is about 0.5 eV on its k-mesh, though a mesh can miss the band edges. The cell is clamped, as above its acoustic resonances, so the part that a piezoelectric strain adds is left out.", "r in pm/V, with its electrons' and its ions' parts in brackets, and x along a and z along c: r₅₁ = +17.9 (+17.8, +0.13), r₂₂ = −16.6 (−18.7, +2.11), r₃₃ = +15.8 (+10.9, +4.87), r₁₃ = +10.8 (+9.75, +1.03), and symmetry gives the rest.", "The largest coefficient for any polarisation of the light and direction of the field is 30.6 pm/V, for light polarised at θ = 56° from z and φ = 30° from x, and a field at θ = 66° from z and φ = 30° from x. The clamped permittivity along that field is 150.", "Of that coefficient, taken as positive, the electrons give +30.9 pm/V and the ions −0.31. The ions' largest parts come from the vibrations at 34 cm⁻¹ (−4.20 pm/V, with its kinetic energy 50% on Te, 25% on Sb and 25% on Ge), 100 cm⁻¹ (+2.25 pm/V, with 94% on Te) and 48 cm⁻¹ (−1.99 pm/V, with 54% on Sb and 44% on Te).", "The electrons' refractive index n at low frequency is 7.626 for light polarised across c and 5.651 along it. A field E changes the refractive index n by −n³rE/2.", "The product n³r reaches 11061 pm/V, for light polarised at θ = 72° from z and φ = 30° from x, and a field at θ = 66° from z and φ = 30° from x. There n is 7.343 and r is 27.9 pm/V, of which the electrons give +29.0 pm/V and the ions −1.11. The ions' largest parts come from the vibrations at 34 cm⁻¹ (−3.99 pm/V, with its kinetic energy 50% on Te, 25% on Sb and 25% on Ge) and 100 cm⁻¹ (+2.01 pm/V, with 94% on Te).", "The ratio of n³r to the clamped permittivity along the field reaches 146 pm/V, for light polarised at θ = 78° from z and φ = 30° from x, and a field at θ = 13° from z and φ = 30° from x. There n is 7.499, the clamped permittivity is 45.9, and r is 15.9 pm/V, of which the electrons give +15.2 pm/V and the ions +0.72. The ions' largest parts come from the vibrations at 157 cm⁻¹ (+0.99 pm/V, with its kinetic energy 54% on Sb and 40% on Te) and 34 cm⁻¹ (−0.90 pm/V, with 50% on Te, 25% on Sb and 25% on Ge).", "Spin–orbit coupling, which this response leaves out, closes the crystal's calculated gap, and if it closes the real one these values don't hold.", "The remaining notes are on the crystal's structure and ground state.", "Another structure of this formula, one from Alexandria in space group R-3m, lies 7 meV per atom below the crystal."]}, "run_times": {"this_property": ["r²SCAN DFPT Raman tensors and χ⁽²⁾ with their ground state (7 atoms, 49 k-points, 2,646-point k-mesh for the density and further k-points of its own for the field's response): 28 min on 16 vCPUs (AMD EPYC).", "r²SCAN+rVV10 finite-difference Γ-point phonons with their ground state (7 atoms, 196 k-points): 55 s on 16 vCPUs (AMD EPYC).", "r²SCAN DFPT permittivity and Born charges with their ground state (7 atoms, 196 k-points, 1,323-point k-mesh for the density and further k-points of its own for the field's response): 4.5 min on 16 vCPUs (AMD EPYC).", "Together these used 9.0 vCPU-hours."]}}